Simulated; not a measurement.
{"formula": "In2AlCrTe6", "space_group": "C2/c", "property": "band gap", "method": {"name": "HSE06, without phonons or spin–orbit coupling, but for the values that name the coupling", "program": "dft", "known_error": "In our tests on 44 magnetic insulators of 3d metals, HSE06 missed the measured gap, mostly an edge of absorption, by 0.7 eV on average, and was usually too wide."}, "notes": ["Whether the gap is direct is judged in the zone of the magnetic cell, which is twice as large as the crystal's primitive cell and folds its bands.", "HSE06 can open a false gap in a magnetic chalcogenide, pnictide or intermetallic compound of V, Cr, Fe, Co or Ni that is really a metal, or make a real gap far too wide: in one of our tests three times the measured one.", "That is with the moments along c, and is only an estimate, since a magnet's band edges may be other states in the two methods.", "The remaining notes are on the crystal's structure and ground state.", "r²SCAN+rVV10 can choose the wrong magnetic order, or give one to a crystal that really has none."], "caution": "The crystal's structure or ground state is in some doubt; see the notes after the results.", "values": {"band_gap_eV": 0.62, "gap_type": "indirect", "least_direct_gap_eV": 0.76, "band_gap_with_spin_orbit_eV": 0.6}, "structure": {"cell": {"a": 13.636, "b": 12.522, "c": 7.263, "beta": 99.56}, "sites": [["In", "8f", 0.1761, 0.095, 0.2822], ["Al", "4e", 0, 0.7468, 0.25], ["Cr", "4e", 0, 0.4167, 0.25], ["Te", "8f", 0.1071, 0.4185, 0.6125], ["Te", "8f", 0.1221, 0.2816, 0.0869], ["Te", "8f", 0.1312, 0.1071, 0.6389]], "relaxed_in": "r²SCAN+rVV10", "starting_structure": "a calculated one from the Alexandria database"}, "ground_state": {"method": "r²SCAN+rVV10", "program": "dft", "energy_above_hull_meV_per_atom": 83, "band_gap_eV": 0.29, "band_gap_with_spin_orbit_eV": 0.27, "magnetic_order": "antiferromagnetic"}, "notes_on_the_results": {"notes": ["The gap with spin–orbit coupling is HSE06's, less the 0.02 eV that the coupling takes from the gap in r²SCAN+rVV10 on this structure.", "The coupling changes the ground state's gap by at most a third, and on average narrows its direct gaps by under a third of the least one, so the bands are taken not to be inverted by it.", "The remaining notes are on the crystal's structure and ground state.", "The ground state's band edges weren't searched for again with spin–orbit coupling, so its gap with that may be too wide.", "Calculated moments can open a gap as narrow as this crystal's in one that is really a metal, as r²SCAN's do in TaSe₂, though a real gap may also be wider."]}, "run_times": {"this_property": ["HSE06 single point with band energies, 3 runs (40 atoms, 4 k-points, spin-polarised): from 86 s (bands at 3 k-points) to 2.4 min (bands at 9 k-points) on 32 vCPUs, summing to 5.5 min.", "PBEsol+U single point, 6 runs (40 atoms, 2 k-points, spin-polarised): 15 to 21 s each on 4 vCPUs (Intel Xeon), summing to 1.9 min.", "PBEsol+U search for the lowest filling of the orbitals (40 atoms, 2 k-points, spin-polarised, light settings): 3.2 min on 16 vCPUs (AMD EPYC).", "Together these used 4.0 vCPU-hours."]}}